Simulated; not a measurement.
{"formula": "ThPa3O8", "space_group": "R-3m", "property": "magnetic ground state among collinear orders", "method": {"name": "r²SCAN", "program": "dft", "known_error": "On compounds of Ce, Yb and the actinides in our tests, it told rightly whether a magnet has a net moment or is an antiferromagnet in 29 of 41, and gave moments to 30 of 43 that have no magnetic order. Its competing phases and elements may have used any of our builds. Put on one zero, their energies agreed within 0.13 meV per atom in nine of ten, but about one magnetic run in fifty ended in another state."}, "notes": ["The moments are spins alone, and a site's is that within a sphere whose radius is about 0.4 of its atom's shortest bond.", "A label such as Pa1 counts that element's sites, in the structure's order.", "The values with spin–orbit coupling rest on a further run, with no atom moved and the spins started along c. All the others leave it out.", "The polarisation is averaged over about 0.1 eV.", "Few compounds of Pa have been made, so a missing competing phase is likelier than usual.", "A partly filled 5f shell has several states in r²SCAN, and a calculation can end in one that is up to 0.1 eV per atom above the lowest, with another gap and another ranking of the magnetic orders.", "The moments on protactinium are the spins alone, without the orbital moment, which opposes the spin and is usually as large or larger. The real moments on protactinium, and their order, may be quite different, or they may vanish.", "r²SCAN can give a metal moments that are too large, or that the real one lacks, and can choose the wrong order."], "caution": "Some of these results are doubtful; see the notes after them.", "structure": {"cell": {"a": 3.89, "c": 38.158}, "sites": [["Th", "3a", 0, 0, 0], ["Pa", "3b", 0, 0, 0.5], ["Pa", "6c", 0, 0, 0.2491], ["O", "6c", 0, 0, 0.0643], ["O", "6c", 0, 0, 0.1876], ["O", "6c", 0, 0, 0.3114], ["O", "6c", 0, 0, 0.4379]], "relaxed_in": "r²SCAN", "starting_structure": "a guess, made by putting other elements into another crystal's structure, and relaxing or resizing it with learned potentials"}, "values": {"magnetic_order": "ferromagnetic", "kind_of_order_is_decided_in_this_method": false, "net_moment_μB_per_formula_unit": 3.0, "magnetisation_T": 0.21, "site_moments_μB": {"Th": 0.03, "Pa1": 0.76, "Pa2": 0.7}, "spin_polarisation_at_fermi_level_percent": 97, "whole_band_gap_of_the_insulating_spin_eV": 4.62, "with_spin_orbit": {"sizes_of_spin_moments_μB": {"Pa": {"from": 0.17, "to": 0.39}}, "net_spin_moment_μB_per_formula_unit": 1.4}, "without_it_on_the_same_k_points": {"sizes_of_spin_moments_μB": {"Pa": 0.72}, "net_spin_moment_μB_per_formula_unit": 3.0}, "list_of_orders": [{"order": "parallel spins", "energy_meV_per_magnetic_atom": 0}, {"order": "spins opposed in 1/3 of the Pa1–Pa2 pairs at 3.87 Å and 1/3 of the Pa2–Pa2 pairs at 6.81 Å (0.5 μB on Pa)", "energy_meV_per_magnetic_atom": 5.6}, {"order": "spins opposed in 1/3 of the Pa1–Pa2 pairs at 3.87 Å and 2/3 of the Pa2–Pa2 pairs at 6.81 Å (0.5 μB on Pa)", "energy_meV_per_magnetic_atom": 5.7}]}, "ground_state": {"method": "r²SCAN", "program": "dft", "energy_above_hull_meV_per_atom": 14}, "notes_on_the_results": {"notes": ["By their coarse meshes of k-points, the list's energies can be several meV off.", "The magnetic order is undecided, since the lowest states are too close to rank with confidence. One of them has opposed spins and no net moment, and the values are for another.", "This is the lowest state found from eight collinear starts. The list's distances and energies, per Pa, are from rougher runs with fewer k-points, on the structure relaxed from parallel spins. With the two compared states relaxed and with the full k-points, the best other state (spins opposed in 1/3 of the Pa1–Pa2 pairs at 3.87 Å and 2/3 of Pa2–Pa2 at 6.81 Å) lies 1.2 meV per Pa higher. The list leaves out further states, from +5.7 up.", "It is a half-metal, with its gap in the minority spin. r²SCAN puts the filled 5f levels of protactinium too high and the empty ones too low, which can close a gap, and then makes its magnetic order and spin polarisation unreliable. Such salts are usually insulators, so the real crystal may well have a gap.", "Spin–orbit coupling takes the ground state's density of states at the Fermi level from 0.44 to 0.77 per eV per atom. So large a change may come from a sharp peak, and is then unreliable."]}}